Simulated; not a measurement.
{"formula": "La2Mg4IrCu", "space_group": "Amm2", "property": "electric field gradients and quadrupole couplings", "method": {"name": "r²SCAN", "program": "dft", "known_error": "These runs use's own PAW data, which differ from the ground state's."}, "notes": ["The gradients are for atoms at rest. Vzz is the tensor's principal value of largest size. A coupling is the size of eQVzz/h, for the isotope's tabulated quadrupole moment Q (Stone, IAEA, INDC(NDS)-0833, 2021). A site's number counts its element's sites in the structure's order.", "Spin–orbit coupling is left out, which can move the gradients at and beside Ir. In our tests it moved some heavy elements' by next to nothing, and Bi's in Bi₂Se₃ by over half."], "caution": "Some of these results are doubtful; see the notes after them.", "structure": {"cell": {"a": 8.324, "b": 4.307, "c": 10.298}, "sites": [["La", "2a", 0, 0, 0], ["La", "2b", 0.5, 0, 0.1191], ["Mg", "4c", 0.1925, 0, 0.7175], ["Mg", "4c", 0.3017, 0, 0.4055], ["Ir", "2a", 0, 0, 0.2823], ["Cu", "2b", 0.5, 0, 0.8319]], "relaxed_in": "r²SCAN", "starting_structure": "a calculated one from the Open Quantum Materials Database"}, "values": {"sites": {"La1": {"Vzz_1e21_V_per_m2": 5.01, "asymmetry": 0.66, "isotope": "139La", "quadrupole_coupling_size_MHz": 25.0, "highest_NQR_line_MHz": 5.1}, "La2": {"Vzz_1e21_V_per_m2": -7.3, "asymmetry": 0.22, "isotope": "139La", "quadrupole_coupling_size_MHz": 36.4, "highest_NQR_line_MHz": 7.76}, "Mg1": {"Vzz_1e21_V_per_m2": 1.06, "asymmetry": 0.03, "isotope": "25Mg", "quadrupole_coupling_size_MHz": 5.1, "highest_NQR_line_MHz": 1.53}, "Mg2": {"Vzz_1e21_V_per_m2": -1.35, "asymmetry": 0.01, "isotope": "25Mg", "quadrupole_coupling_size_MHz": 6.49, "highest_NQR_line_MHz": 1.95}, "Ir": {"Vzz_1e21_V_per_m2": 31.5, "asymmetry": 0.8, "Vzz_axis": "along c (towards a neighbouring La)", "isotope": "191Ir", "quadrupole_coupling_size_MHz": 622, "highest_NQR_line_MHz": 343}, "Cu": {"Vzz_1e21_V_per_m2": 5.29, "asymmetry": 0.59, "isotope": "63Cu", "quadrupole_coupling_size_MHz": 28.1, "highest_NQR_line_MHz": 14.9}}}, "ground_state": {"method": "r²SCAN", "program": "dft", "energy_above_hull_meV_per_atom": 0, "magnetic_order": "none"}, "notes_on_the_results": {"notes": ["By Löwdin's projections in the DFT code, Ir's d orbitals hold 8.50 electrons, and dxy + dx²−y² − (dxz + dyz)/2 − dz² is +0.08, with z along the axis of Vzz. These counts move charge from anions to cations, so they compare only between sites with like neighbours, and to about 0.03 electron. A positive imbalance makes Vzz more positive, but uneven p orbitals, which aren't counted, often outweigh it.", "The gradient at Ir is less sure than the known error says.", "At La1, La2, Mg1, Mg2 and Cu, a coarser mesh of k-points may change the gradient by up to a quarter, or by 0.04 × 10²¹ V/m² where it is small.", "Where the asymmetry is near 1, Vzz's sign and axis say little."]}, "run_times": {"this_property": ["r²SCAN single point with electric field gradients (8 atoms, 2,240 k-points): 4.6 min on 4 vCPUs (Intel Xeon).", "r²SCAN single point with electric field gradients on a coarser k-mesh as a check (8 atoms, 1,024 k-points): 1.7 min on 4 vCPUs (Intel Xeon).", "r²SCAN single point (8 atoms, 480 k-points): 63 s on 4 vCPUs (AMD EPYC).", "Together these used 30 vCPU-minutes."]}}